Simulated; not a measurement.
{"formula": "LaIrSi", "space_group": "P2_13", "property": "surface energy and work function", "of": {"face": "(1 1 1)", "terminations": ["Ir, with 3 Si at 0.44 Å beneath it as cut", "La, with Si at 0.42 Å beneath it as cut"]}, "method": {"name": "r²SCAN on a slab", "program": "dft", "known_error": "In our r²SCAN tests, work functions were 0.2 eV too low on average and up to 0.7 (37 faces of 16 crystals), and five elements' mean surface energies within 21% of measurement; compounds' are untested."}, "notes": ["The surface stress is rough: in our test on one face of a metal, it went from 0.8 to 1.9 N/m with the mesh and the thickness.", "The cut breaks 18.3 La–Si (3.28 to 3.57 Å), 8.4 La–Ir (3.14 Å), 8.4 La–La (3.93 Å) and 4.2 Ir–Si (2.33 Å) bonds per nm², for the two new faces together.", "The slab's two sides differ, so its energy and stress are their means, and any pair of numbers is in the order of the terminations.", "The slab is bare and stoichiometric. A learned potential (PET-OMat) chose its cut and starting positions, from which r²SCAN relaxed it, with its middle held. A reconstruction may have been missed, and no other thickness was tried.", "The values leave out spin–orbit coupling."], "caution": "The crystal's structure or ground state is in some doubt; see the notes after the results.", "values": {"mean_surface_energy_J_per_m2": 1.52, "work_function_eV": [4.1, 3.75], "mean_tensile_surface_stress_averaged_over_directions_N_per_m": 1.0, "outer_atoms_move_out_from_slab_middle_A": [{"Ir": 0.1}, {"La": -0.2}]}, "structure": {"cell": {"a": 6.413}, "sites": [["La", "4a", 0.1114, 0.1114, 0.1114], ["Ir", "4a", 0.8245, 0.8245, 0.8245], ["Si", "4a", 0.4068, 0.4068, 0.4068]], "relaxed_in": "r²SCAN", "starting_structure": "a measured one from the Crystallography Open Database", "slab": {"atoms": 36, "thickness_A": 11.1, "surface_cell": {"a": 9.07, "b": 9.07, "gamma": 60.0}}}, "ground_state": {"method": "r²SCAN", "program": "dft", "energy_above_hull_meV_per_atom": 0, "magnetic_order": "none"}, "notes_on_the_results": {"notes": ["Another cut of this face gives 1.54 J/m², as the mean of its two sides.", "The remaining notes are on the crystal's structure and ground state.", "Learned potentials relaxed some other structures of this formula and put them higher, and DFT didn't calculate them, so one may still be lower."]}, "run_times": {"this_property": ["The learned potential PET-OMat, first guess at the structure, which DFT may not use (12 atoms): 8 s on 4 vCPUs (Intel Xeon).", "The learned potential PET-OMat, screening and relaxations of candidate slabs, 3 runs (at most 112 atoms): from 46 s (1 face) to 3.2 min (9 faces) on 16 vCPUs (Intel Xeon), summing to 5.4 min.", "r²SCAN relaxation in a fixed cell, 5 runs (cell with vacuum, 6 steps): from 49 s to 83 s (both of those: 24 atoms, 36 k-points) on 16 vCPUs, summing to 5.6 min.", "r²SCAN single point, 7 runs: from 29 s (12 atoms, 891 k-points) to 96 s (36 atoms, 54 k-points, cell with vacuum) on 16 vCPUs (AMD EPYC), summing to 6.1 min.", "r²SCAN single point (12 atoms, 648 k-points): 66 s on 4 vCPUs (AMD EPYC).", "Together these used 4.6 vCPU-hours.", "These runs were for 5 cuts of its faces together."]}}